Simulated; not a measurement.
{"formula": "Y4Co3C5", "space_group": "C2/m", "property": "relaxed structure and formation energy", "method": {"name": "r²SCAN", "program": "dft", "known_error": "On magnetic metals in our tests, it missed measured formation enthalpies by 0.08 eV per atom and volumes by 2% on average. Its competing phases and elements may have used any of our builds. Put on one zero, their energies agreed within 0.13 meV per atom in nine of ten, but about one magnetic run in fifty ended in another state."}, "notes": ["A learned potential took the relaxation's first steps, and DFT finished it. No distortion of lower symmetry was looked for, except any that an order of spins or orbitals brings, so the crystal may be unstable against one.", "The hull is built from a list of measured and predicted phases of these elements, in the same method. Most of those were relaxed by a learned potential and then loosely by DFT, which in a few left the potential's cell as it was.", "In our tests the cohesive energies of 22 transition metals missed by 0.4 eV per atom on average, and a compound carries its elements' errors in proportion.", "The states at the Fermi level are averaged over about 0.1 eV.", "A label such as Y1 counts that element's sites, in the structure's order.", "The formation energy is relative to hcp Y (ferromagnetic in r²SCAN, unlike the real metal; the moments lower that metal by about 40 meV per Y atom), ferromagnetic fcc Co (lower in r²SCAN than its usual form) and graphite.", "Our list of phases has no other structure of this formula, so none was compared.", "r²SCAN puts the magnetic metals Cr, Fe and Co too low in energy beside many of their compounds, so one that has been made can seem unstable, most of all where that element is among its competing phases. In our tests, the formation energies of CoSb, Co₂P, Zr₂Co, HfCo₂, FeGe, FeSi and Cr₃Si lay about 0.1 to 0.2 eV per atom above measured ones, but those of Pt's alloys with Cr or Fe (CrPt₃, FePt, FePt₃ and Fe₃Pt) lay about as far below.", "r²SCAN can give a metal moments that are too large, or that the real one lacks, and can choose the wrong order."], "caution": "Some of these results are doubtful; see the notes after them.", "values": {"formation_energy_eV_per_atom": -0.337, "energy_above_hull_meV_per_atom": 57, "cohesive_energy_eV_per_atom": 6.06, "band_gap_eV": 0.0, "states_at_fermi_level_per_eV_per_atom": 0.33, "unenhanced_sommerfeld_coefficient_mJ_per_K2_per_mol_of_atoms": 0.78, "density_g_per_cm3": 5.57, "volume_Å3_per_atom": 14.73, "magnetic_order": "ferromagnetic", "kind_of_order_is_decided_in_this_method": false, "net_moment_μB_per_formula_unit": 0.96, "dimensions_of_bonding": 3, "is_polar": false, "nearest_neighbours_Å": {"C–C": 1.35, "Co–C": 1.77, "Y–C": 2.39}, "neighbours": {"Y1": "5 C (1 at 2.39, 2 at 2.64 and 2 at 2.80 Å), 2 Co at 2.80 Å and 9 Y at 3.56 to 3.73 Å [2 more C at 3.30 Å]", "Y2": "5 C (2 at 2.52, 1 at 2.53 and 2 at 2.63 Å), 6 Co at 3.00 to 3.21 Å and 8 Y at 3.64 to 3.73 Å", "Co1": "2 C at 1.86 Å (180° apart), 4 Co at 2.59 Å and 4 Y at 3.13 Å", "Co2": "2 C at 1.77 and 1.81 Å (175° apart), 2 Co at 2.59 Å and 6 Y at 2.80 to 3.21 Å", "C1": "4 Co (2 at 1.81 and 2 at 1.86 Å) and 2 Y at 2.53 Å", "C2": "1 C at 1.35 Å and 5 Y (1 at 2.39, 2 at 2.63 and 2 at 2.64 Å)", "C3": "1 C at 1.35 Å, 1 Co at 1.77 Å (C–C–Co 160°) and 4 Y (2 at 2.52 and 2 at 2.80 Å)"}, "lowest_mixture_of_other_formulas": [{"formula": "YCoC", "space_group": "P4_2/mmc", "share_of_atoms": 0.583, "formation_energy_eV_per_atom": -0.37, "structure_is_from": "the Materials Project"}, {"formula": "YCoC2", "space_group": "Cc", "share_of_atoms": 0.222, "formation_energy_eV_per_atom": -0.387, "structure_is_by_analogy": true}, {"formula": "Y3C4", "space_group": "P4/mnc", "share_of_atoms": 0.194, "formation_energy_eV_per_atom": -0.475, "structure_is_from": "the Materials Project"}], "energy_above_that_mixture_meV_per_atom": 57}, "structure": {"cell": {"a": 11.165, "b": 3.713, "c": 9.37, "beta": 114.5}, "sites": [["Y", "4i", 0.1039, 0, 0.395], ["Y", "4i", 0.2552, 0, 0.8323], ["Co", "2a", 0, 0, 0], ["Co", "4i", 0.4566, 0, 0.166], ["C", "2b", 0, 0.5, 0], ["C", "4i", 0.3143, 0, 0.3857], ["C", "4i", 0.3983, 0, 0.3153]], "relaxed_in": "r²SCAN", "before_relaxation": {"source": "a calculated one from the Alexandria database", "space_group": "C2/m", "cell": {"a": 11.249, "b": 3.719, "c": 9.39, "beta": 115.08}, "sites": [["Y", "4i", 0.1036, 0, 0.3956], ["Y", "4i", 0.2573, 0, 0.8331], ["Co", "2a", 0, 0, 0], ["Co", "4i", 0.4543, 0, 0.1662], ["C", "2b", 0, 0.5, 0], ["C", "4i", 0.3126, 0, 0.3865], ["C", "4i", 0.3973, 0, 0.3181]]}}, "notes_on_the_results": {"notes": ["Through its 5 C, Y1 shares edges with 6 Y, and corners with 6 Y (Y–C–Y 93 to 177°). Through its 5 C, Y2 shares edges with 4 Y, and corners with 7 Y (Y–C–Y 93 to 180°). That count leaves out Co.", "The relaxed crystal is itself among the listed phases, one from Alexandria.", "The magnetic order is undecided, since the lowest states are too close to rank with confidence."]}, "run_times": {"relaxation_and_ground_state": ["The learned potential PET-OMat, first guess at the structure, which DFT may not use (12 atoms): 9 s on 4 vCPUs (AMD EPYC).", "r²SCAN single point (12 atoms, 54 k-points, spin-polarised): 17 s on 4 vCPUs (AMD EPYC).", "r²SCAN single point, 15 runs: from 7 s (12 atoms, 288 k-points, light settings) to 5.5 min (48 atoms, 240 k-points, spin-polarised) on 16 vCPUs (AMD EPYC), summing to 17 min.", "r²SCAN relaxation, 4 runs (spin-polarised): from 23 s (12 atoms, 240 k-points, 6 steps) to 3.4 min (48 atoms, 60 k-points, 5 steps) on 16 vCPUs (AMD EPYC), summing to 6.2 min.", "r²SCAN single point with band energies (12 atoms, 960 k-points, bands at 346 k-points, spin-polarised): 54 s on 16 vCPUs (AMD EPYC).", "Together these used 6.4 vCPU-hours."]}}